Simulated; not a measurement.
{"formula": "Ca3Au3Si", "space_group": "C2/m", "property": "electric field gradients and quadrupole couplings", "method": {"name": "r²SCAN", "program": "dft", "known_error": "These runs use's own PAW data, which differ from the ground state's."}, "notes": ["The gradients are for atoms at rest. Vzz is the tensor's principal value of largest size. A coupling is the size of eQVzz/h, for the isotope's tabulated quadrupole moment Q (Stone, IAEA, INDC(NDS)-0833, 2021). A site's number counts its element's sites in the structure's order.", "Spin–orbit coupling is left out, which can move the gradients at and beside Au. In our tests it moved some heavy elements' by next to nothing, and Bi's in Bi₂Se₃ by over half."], "caution": "Some of these results are doubtful; see the notes after them.", "values": {"sites": {"Ca1": {"Vzz_1e21_V_per_m2": 1.58, "asymmetry": 0.28, "isotope": "43Ca", "quadrupole_coupling_size_MHz": 1.56, "highest_NQR_line_MHz": 0.332}, "Ca2": {"Vzz_1e21_V_per_m2": -0.65, "asymmetry": 0.49, "isotope": "43Ca", "quadrupole_coupling_size_MHz": 0.64, "highest_NQR_line_MHz": 0.134}, "Ca3": {"Vzz_1e21_V_per_m2": -0.42, "asymmetry": 0.44, "isotope": "43Ca", "quadrupole_coupling_size_MHz": 0.416, "highest_NQR_line_MHz": 0.087}, "Au1": {"Vzz_1e21_V_per_m2": -20.3, "asymmetry": 0.78, "Vzz_axis": "along b", "isotope": "197Au", "quadrupole_coupling_size_MHz": 269, "highest_NQR_line_MHz": 147}, "Au2": {"Vzz_1e21_V_per_m2": 14.8, "asymmetry": 0.87, "Vzz_axis": "along b", "isotope": "197Au", "quadrupole_coupling_size_MHz": 196, "highest_NQR_line_MHz": 110}, "Au3": {"Vzz_1e21_V_per_m2": -29.4, "asymmetry": 0.5, "Vzz_axis": "towards a neighbouring Si", "isotope": "197Au", "quadrupole_coupling_size_MHz": 389, "highest_NQR_line_MHz": 202}, "Si": {"Vzz_1e21_V_per_m2": 2.62, "asymmetry": 0.1}}}, "structure": {"cell": {"a": 10.823, "b": 4.261, "c": 15.104, "beta": 109.61}, "sites": [["Ca", "4i", 0.0287, 0, 0.3902], ["Ca", "4i", 0.1032, 0, 0.9196], ["Ca", "4i", 0.2505, 0, 0.2341], ["Au", "4i", 0.3517, 0, 0.4554], ["Au", "4i", 0.3839, 0, 0.9217], ["Au", "4i", 0.459, 0, 0.7589], ["Si", "4i", 0.2602, 0, 0.606]], "relaxed_in": "r²SCAN", "starting_structure": "a calculated one from the Alexandria database"}, "ground_state": {"method": "r²SCAN", "program": "dft", "energy_above_hull_meV_per_atom": 52, "magnetic_order": "none"}, "notes_on_the_results": {"notes": ["By Löwdin's projections in the DFT code, Au1's d orbitals hold 9.58 electrons, and dxy + dx²−y² − (dxz + dyz)/2 − dz² is +0.06, with z along the axis of Vzz; Au2's d orbitals hold 9.72 electrons, and dxy + dx²−y² − (dxz + dyz)/2 − dz² is −0.01, with z along the axis of Vzz; Au3's d orbitals hold 9.67 electrons, and dxy + dx²−y² − (dxz + dyz)/2 − dz² is +0.05, with z along the axis of Vzz. These counts move charge from anions to cations, so they compare only between sites with like neighbours, and to about 0.03 electron. A positive imbalance makes Vzz more positive, but uneven p orbitals, which aren't counted, often outweigh it.", "The gradient at Au1, Au2 and Au3 is less sure than the known error says. Those of linear gold(I) were 11 to 38% too small, and those of square-planar gold(III) up to 1.9 mm/s off, most of all where the measured one is near zero.", "At Ca1, Ca2, Ca3 and Si, a coarser mesh of k-points may change the gradient by up to a quarter, or by 0.04 × 10²¹ V/m² where it is small.", "Where the asymmetry is near 1, Vzz's sign and axis say little."]}, "run_times": {"this_property": ["r²SCAN single point with electric field gradients (14 atoms, 720 k-points): 54 s on 16 vCPUs (Intel Xeon).", "r²SCAN single point with electric field gradients on a coarser k-mesh as a check (14 atoms, 288 k-points): 2.5 min on 4 vCPUs (Intel Xeon).", "r²SCAN single point (14 atoms, 288 k-points): 19 s on 16 vCPUs (AMD EPYC).", "Together these used 29 vCPU-minutes."]}}